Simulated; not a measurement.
{"material": "amorphous SiO₂/largely crystalline HfO₂ with an oxide layer of 50% Bi and 50% Rb", "family": "dipole layers between amorphous silica and largely crystalline hafnia", "design": {"dopant": "Rb", "codopant": "Bi", "share": 50}, "added_cations_1e14_per_cm2": {"Bi": 3.63, "Rb": 3.63}, "method": "Learned potentials made this structure. NEP89 quenched the two films, and PET-MAD relaxed them, and then, with every mass set to 25 u, melted the middle of the stack at 5000 K, held it at 3200 K for 4.5 ps, cooled it to 1400 K in 9 ps and then to 100 K, and relaxed it. r²SCAN at 500 eV (PAW, Γ point, dipole correction) then relaxed it for up to 12 steps, towards 0.12 eV/Å. Atoms tagged 0 stayed where the potentials put them, and those tagged 2 moved as one body. The undoped stacks' and crystalline oxides' values were calculated beforehand in the DFT code, with the same PAW files. A threshold shift is the vacuum step of a blank, which is the same stack with a layer of HfO₂, less this stack's.", "check_against_measurements": "This method missed its check: for six elements, differences between mean shifts were 0.32 V off, where 0.25 was allowed and predicting no change gives 0.44. That supports a large change's direction, and not its size. The other quantities are unchecked. No measured shift was compared for Bi. No measured shift was compared for Rb.", "limits": "There is no silicon channel, gate metal or fixed charge, and the layer was put at the interface by hand. The potentials have no explicit long-range electrostatics. PET-MAD's energies favour large dipoles more than r²SCAN's do, so it probably exaggerates differences between layers. The slab's free faces can set its gap. The melt's height is fixed by an assumed volume for each oxide, which the added thickness mostly repeats.", "note": "This is one small glass. Its step scatters from glass to glass by 0.6 to 1.2 V, depending on the layer, so only the mean of many is a prediction. A state's shares are as the DFT code divides it among the atoms, and another division would give other shares.", "zero_of_the_shifts": "The blank only adds HfO₂ to HfO₂, which should shift nothing, yet its vacuum step lies 0.26 ± 0.05 V from that of the stack with no layer, for an unknown cause. So the zero of these shifts is unsure by about that much, and those from the blank were mostly more negative than the measured ones.", "threshold_shift_of_all_cells_V": {"mean": -1.422, "standard_error": 0.084, "cells": 125, "mean_from_the_stack_with_no_layer": -1.171}, "r2SCAN": {"vacuum_step_hafnia_less_silica_eV": 1.117, "slab_gap_eV": 2.958, "highest_filled_state_shares": {"O": 0.94, "Si": 0.0, "Hf": 0.06, "Rb": 0.0, "Bi": 0.0}, "lowest_empty_state_shares": {"O": 0.67, "Si": 0.31, "Hf": 0.0, "Rb": 0.01, "Bi": 0.01}, "threshold_shift_V": -2.757, "largest_force_left_eV_per_angstrom": 0.085, "dopants": {"Bi": {"effective_coordination_number": 3.32, "oxygen_bond_angstrom": 2.168, "share_of_its_oxygens_on_Si": 0.25, "share_of_its_oxygens_on_Hf": 0.75}, "Rb": {"effective_coordination_number": 6.3, "oxygen_bond_angstrom": 3.015, "share_of_its_oxygens_on_Si": 0.56, "share_of_its_oxygens_on_Hf": 0.48}}, "Si_O_Si_bridges": 44, "oxygens_on_one_Si": 7, "O_O_bonds": 0}, "HSE06_on_that_structure": {"vacuum_step_hafnia_less_silica_eV": 1.067, "slab_gap_eV": 3.852}, "structure_from_the_learned_potentials": {"cell_angstrom": [10.5, 10.5, 29.0], "elements": "O O Si O Si O Si O O O O Si O Si O O Si O O O O O O Si O O O O Si O O O Si Si Si O O Si O O Si O Si O O Si Si O O Si O Si Si O Si Si O O O O O O O O O O O Si O O Si Si O O Hf Hf O O O Hf Hf O O O O Hf Hf O Hf O Hf Hf O O O O O O O Hf Hf O O O O O O O O O Hf Hf O O O Hf Hf O O Hf O Hf O O O O Hf O Hf Hf O Hf Hf O O O O O Hf O Hf O O O O Rb Rb O Bi O O Bi Rb O O Bi Rb O O Bi", "tags": "0000110011101101010100000011000010000101101100111010111101000110010010101112212211121221222121112122111121111221121212222122211122211222121212211111111111111111", "positions_angstrom": [[2.664, 7.051, 7.241], [5.564, 3.476, 7.713], [6.219, 0.589, 6.742], [2.446, 10.055, 8.652], [4.163, 2.997, 11.668], [7.352, 7.887, 12.282], [6.163, 3.412, 6.212], [1.375, 8.033, 5.208], [0.315, 5.736, 14.783], [6.429, 6.736, 9.653], [9.694, 6.77, 12.581], [8.824, 4.387, 7.03], [3.741, 4.199, 12.623], [6.526, 1.12, 11.925], [7.292, 1.156, 7.855], [0.268, 0.994, 11.262], [5.41, 6.345, 5.719], [4.023, 7.468, 9.359], [6.736, 7.254, 5.409], [6.243, 9.356, 9.399], [0.376, 8.959, 7.46], [8.032, 5.595, 7.71], [9.531, 3.603, 8.27], [0.558, 3.048, 8.292], [3.46, 4.846, 8.291], [6.916, 9.828, 6.008], [5.516, 2.296, 12.377], [6.33, 1.184, 10.313], [0.179, 8.973, 5.861], [4.008, 6.889, 5.024], [3.392, 2.081, 8.313], [5.607, 4.732, 5.395], [1.261, 2.345, 11.33], [7.649, 8.38, 6.2], [3.836, 6.4, 8.168], [9.908, 4.815, 5.89], [5.872, 1.86, 5.746], [9.608, 6.736, 14.295], [5.21, 6.528, 7.317], [1.192, 7.949, 9.894], [9.31, 0.308, 11.255], [7.77, 8.082, 7.81], [5.456, 8.02, 9.954], [8.839, 7.105, 10.099], [9.162, 8.438, 5.562], [3.307, 0.58, 7.69], [7.827, 6.83, 8.818], [8.199, 5.976, 14.631], [9.467, 9.283, 11.779], [0.934, 4.253, 5.784], [2.867, 1.966, 11.469], [4.21, 3.451, 8.576], [7.133, 0.265, 9.267], [6.188, 10.244, 12.671], [1.409, 8.826, 8.676], [5.958, 8.632, 12.749], [0.987, 2.714, 5.162], [4.591, 3.479, 10.159], [1.383, 4.032, 7.313], [1.86, 5.415, 5.151], [4.829, 0.07, 7.438], [1.056, 3.015, 9.813], [8.667, 0.109, 9.764], [2.594, 0.757, 6.235], [7.766, 3.491, 6.23], [8.195, 1.25, 12.087], [0.278, 0.039, 5.355], [2.464, 6.873, 5.621], [4.99, 8.249, 11.478], [0.528, 1.597, 7.544], [8.846, 7.78, 11.642], [1.073, 1.298, 6.014], [7.633, 8.012, 18.686], [2.385, 1.803, 17.862], [9.01, 5.116, 19.781], [2.476, 8.706, 23.555], [1.006, 8.709, 22.161], [1.791, 4.398, 16.835], [8.977, 8.717, 21.954], [2.478, 1.704, 23.554], [9.123, 8.832, 19.719], [10.374, 8.945, 18.182], [9.832, 6.908, 20.304], [1.331, 10.457, 23.975], [7.957, 0.022, 19.347], [2.477, 5.202, 23.552], [10.394, 3.455, 22.439], [6.825, 4.15, 16.658], [7.731, 5.208, 23.539], [3.775, 6.955, 23.925], [5.14, 6.956, 22.449], [3.721, 1.643, 19.708], [3.774, 10.455, 23.93], [10.292, 1.766, 18.283], [4.694, 5.251, 18.312], [2.358, 9.764, 16.456], [8.977, 1.706, 21.957], [7.113, 5.449, 19.232], [1.009, 5.205, 22.156], [5.138, 10.456, 22.452], [3.812, 1.463, 16.34], [5.889, 7.088, 16.457], [4.957, 1.966, 18.109], [2.444, 3.596, 19.786], [3.723, 8.71, 21.969], [4.482, 8.462, 18.093], [2.457, 6.97, 19.617], [4.951, 3.401, 20.308], [4.745, 10.479, 20.345], [6.252, 8.708, 22.156], [5.141, 3.455, 22.448], [0.987, 3.419, 18.448], [10.235, 3.482, 20.328], [6.255, 1.704, 22.162], [10.092, 4.89, 18.142], [10.396, 6.957, 22.438], [3.517, 8.736, 19.851], [9.028, 6.96, 23.907], [6.584, 10.454, 23.974], [7.73, 8.708, 23.54], [8.98, 5.208, 21.954], [6.011, 7.002, 18.533], [1.33, 3.456, 23.976], [9.026, 10.459, 23.917], [3.727, 1.703, 21.968], [2.315, 1.554, 14.845], [0.938, 0.059, 17.893], [4.296, 3.17, 15.464], [7.732, 1.705, 23.545], [10.392, 10.459, 22.442], [3.775, 3.452, 23.924], [4.33, 8.476, 16.019], [8.981, 1.553, 19.859], [6.255, 5.208, 22.154], [6.585, 3.46, 23.97], [1.333, 6.954, 23.97], [4.962, 7.026, 20.34], [9.025, 3.458, 23.91], [3.513, 5.33, 19.905], [3.726, 5.202, 21.968], [6.102, 3.687, 18.494], [1.008, 1.708, 22.16], [6.586, 6.958, 23.968], [2.398, 10.315, 19.383], [4.901, 10.398, 15.84], [2.284, 6.653, 12.142], [7.889, 9.648, 16.398], [2.921, 7.134, 15.547], [1.19, 6.464, 16.644], [9.907, 8.201, 14.872], [5.296, 8.178, 14.104], [6.179, 5.412, 15.17], [9.342, 3.274, 15.741], [7.81, 3.082, 19.318], [0.767, 3.305, 12.478], [2.466, 3.692, 14.465], [8.82, 4.21, 11.479], [10.314, 10.49, 20.381], [10.439, 0.449, 16.055], [1.142, 10.076, 14.706]]}, "structure_after_r2SCAN": {"cell_angstrom": [10.5, 10.5, 29.0], "elements": "O O Si O Si O Si O O O O Si O Si O O Si O O O O O O Si O O O O Si O O O Si Si Si O O Si O O Si O Si O O Si Si O O Si O Si Si O Si Si O O O O O O O O O O O Si O O Si Si O O Hf Hf O O O Hf Hf O O O O Hf Hf O Hf O Hf Hf O O O O O O O Hf Hf O O O O O O O O O Hf Hf O O O Hf Hf O O Hf O Hf O O O O Hf O Hf Hf O Hf Hf O O O O O Hf O Hf O O O O Rb Rb O Bi O O Bi Rb O O Bi Rb O O Bi", "tags": "0000110011101101010100000011000010000101101100111010111101000110010010101112212211121221222121112122111121111221121212222122211122211222121212211111111111111111", "positions_angstrom": [[2.664, 7.051, 7.241], [5.564, 3.476, 7.713], [6.219, 0.589, 6.742], [2.446, 10.055, 8.652], [4.206, 2.993, 11.648], [7.446, 7.872, 12.176], [6.163, 3.412, 6.212], [1.375, 8.033, 5.208], [0.441, 5.689, 14.669], [6.454, 6.737, 9.634], [9.832, 6.752, 12.463], [8.824, 4.387, 7.03], [3.804, 4.217, 12.57], [6.588, 1.112, 11.904], [7.292, 1.156, 7.855], [0.336, 0.964, 11.166], [5.41, 6.345, 5.719], [4.048, 7.486, 9.333], [6.736, 7.254, 5.409], [6.265, 9.358, 9.341], [0.376, 8.959, 7.46], [8.032, 5.595, 7.71], [9.531, 3.603, 8.27], [0.558, 3.048, 8.292], [3.46, 4.846, 8.291], [6.916, 9.828, 6.008], [5.56, 2.277, 12.345], [6.367, 1.17, 10.297], [0.179, 8.973, 5.861], [4.008, 6.889, 5.024], [3.392, 2.081, 8.313], [5.607, 4.732, 5.395], [1.3, 2.327, 11.306], [7.649, 8.38, 6.2], [3.836, 6.4, 8.168], [9.908, 4.815, 5.89], [5.872, 1.86, 5.746], [9.692, 6.633, 14.177], [5.21, 6.528, 7.317], [1.19, 7.974, 9.926], [9.369, 0.303, 11.213], [7.77, 8.082, 7.81], [5.489, 8.027, 9.916], [8.904, 7.109, 10.035], [9.162, 8.438, 5.562], [3.307, 0.58, 7.69], [7.854, 6.826, 8.815], [8.319, 5.747, 14.333], [9.548, 9.282, 11.72], [0.934, 4.253, 5.784], [2.912, 1.965, 11.425], [4.21, 3.451, 8.576], [7.167, 0.253, 9.257], [6.288, 10.223, 12.633], [1.378, 8.86, 8.712], [6.069, 8.611, 12.674], [0.987, 2.714, 5.162], [4.629, 3.473, 10.136], [1.383, 4.032, 7.313], [1.86, 5.415, 5.151], [4.829, 0.07, 7.438], [1.093, 3.019, 9.791], [8.707, 0.098, 9.724], [2.594, 0.757, 6.235], [7.766, 3.491, 6.23], [8.261, 1.249, 12.042], [0.278, 0.039, 5.355], [2.464, 6.873, 5.621], [5.05, 8.28, 11.432], [0.528, 1.597, 7.544], [8.956, 7.771, 11.581], [1.073, 1.298, 6.014], [7.969, 7.9, 18.449], [2.629, 1.766, 17.71], [9.282, 5.079, 19.562], [2.798, 8.658, 23.32], [1.327, 8.661, 21.927], [2.065, 4.411, 16.682], [9.298, 8.669, 21.72], [2.8, 1.656, 23.32], [9.432, 8.745, 19.49], [10.71, 8.823, 17.97], [10.15, 6.845, 20.074], [1.652, 10.409, 23.741], [8.251, -0.067, 19.144], [2.799, 5.154, 23.318], [10.716, 3.407, 22.204], [7.033, 4.03, 16.409], [8.052, 5.16, 23.304], [4.097, 6.907, 23.69], [5.462, 6.909, 22.214], [4.025, 1.576, 19.524], [4.096, 10.407, 23.695], [10.541, 1.753, 18.088], [4.981, 5.193, 18.081], [2.66, 9.793, 16.364], [9.299, 1.659, 21.722], [7.386, 5.362, 18.999], [1.33, 5.157, 21.921], [5.46, 10.408, 22.217], [4.049, 1.371, 16.191], [6.108, 7.002, 16.25], [5.226, 1.877, 17.887], [2.728, 3.584, 19.596], [4.044, 8.662, 21.734], [4.823, 8.44, 17.907], [2.763, 6.932, 19.351], [5.252, 3.339, 20.074], [5.074, 10.435, 20.115], [6.574, 8.66, 21.921], [5.463, 3.408, 22.214], [1.259, 3.378, 18.284], [10.52, 3.451, 20.094], [6.576, 1.657, 21.928], [10.35, 4.854, 17.912], [10.717, 6.909, 22.203], [3.837, 8.683, 19.648], [9.349, 6.912, 23.672], [6.906, 10.406, 23.739], [8.051, 8.66, 23.306], [9.302, 5.16, 21.719], [6.314, 6.935, 18.306], [1.652, 3.409, 23.741], [9.347, 10.411, 23.683], [4.048, 1.655, 21.734], [2.515, 1.47, 14.689], [1.176, 0.027, 17.858], [4.454, 3.114, 15.326], [8.054, 1.657, 23.31], [10.714, 10.411, 22.207], [4.096, 3.404, 23.69], [4.514, 8.439, 15.885], [9.227, 1.496, 19.645], [6.576, 5.16, 21.92], [6.907, 3.412, 23.735], [1.654, 6.906, 23.736], [5.268, 6.975, 20.107], [9.347, 3.41, 23.675], [3.811, 5.297, 19.68], [4.048, 5.154, 21.734], [6.365, 3.614, 18.278], [1.33, 1.66, 21.925], [6.908, 6.91, 23.734], [2.72, 10.272, 19.229], [5.144, 10.342, 15.616], [2.442, 6.789, 12.348], [8.086, 9.659, 16.244], [3.039, 7.172, 15.411], [1.301, 6.462, 16.539], [9.88, 8.088, 14.786], [5.406, 8.085, 13.989], [6.29, 5.302, 14.99], [9.522, 3.169, 15.587], [8.09, 3.006, 19.047], [0.771, 3.237, 12.468], [2.589, 3.65, 14.458], [8.84, 4.231, 11.684], [10.655, 10.451, 20.075], [10.67, 0.38, 15.968], [1.4, 10.062, 14.638]]}, "run_times": ["melt and quench of 2 cells with the learned potential PET-MAD, 64 runs (160 atoms): 1,852 to 6,949 s each on 4 vCPUs (AMD EPYC, Intel Xeon).", "r²SCAN relaxation, 125 runs (160 atoms): 99 to 931 s each on 16 vCPUs (AMD EPYC, Intel Xeon).", "HSE06 single point, 3 runs (160 atoms): 389 to 431 s each on 16 vCPUs (AMD EPYC)."]}